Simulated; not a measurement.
{"formula": "ScSi", "space_group": "Cmcm", "property": "relaxed structure and ground state", "method": {"name": "r²SCAN0", "program": "dft", "in_general": "The crystal is relaxed with density functional theory in a plane-wave PAW code, using r²SCAN0, a hybrid of r²SCAN with a quarter of exact exchange, with spin. DFT starts from a learned potential's guess (PET-MAD or PET-OMat) where that lies near the starting structure, and from the starting structure too where the guess goes far. A few collinear magnetic orders are tried wherever a moment survives, and the relaxation keeps the starting symmetry unless such an order lowers it. All this is at 0 K, for perfectly ordered crystals, without zero-point energy, spin–orbit coupling, a Hubbard U or long-range dispersion forces. Here r²SCAN relaxes each crystal first and searches its magnetic orders. r²SCAN0 then relaxes it again on a coarser k-mesh, and its energy is corrected to the usual mesh by the change that r²SCAN shows between the two. In HSE06, where we tested it, that leaves an error of about 2 meV per atom in an insulator, and up to 20 in a metal. Where both functionals give a crystal no moments and a gap of over 0.15 eV, and r²SCAN shows that the coarser mesh displaces its structure, that is corrected in the same way."}, "notes": ["r²SCAN0 began from r²SCAN's result, and ran on a coarser k-mesh. Its energy is corrected to the usual mesh by the change that r²SCAN shows between the two, which in a metal leaves it uncertain by 5 to 20 meV per atom."], "values": {"volume_Å3_per_atom": 17.91, "density_g_per_cm3": 3.39, "formation_energy_eV_per_atom": -0.87, "band_gap_eV": 0.0, "magnetic_order": "none"}, "structure": {"cell": {"a": 3.984, "b": 9.87, "c": 3.645}, "sites": [["Sc", "4c", 0, 0.1387, 0.25], ["Si", "4c", 0, 0.4185, 0.25]], "relaxed_in": "r²SCAN0", "starting_structure": "a calculated one from the Materials Project", "before_relaxation": {"space_group": "Cmcm", "cell": {"a": 3.994, "b": 9.907, "c": 3.667}, "sites": [["Sc", "4c", 0, 0.1392, 0.25], ["Si", "4c", 0, 0.4194, 0.25]]}}, "notes_on_the_results": {"notes": ["Relaxed ScSi: space group Cmcm, 4 atoms in the primitive cell, 17.91 Å³ per atom, 3.39 g/cm³", "Neighbours: Sc has 7 Si (5 at 2.76 and 2 at 2.95 Å) and 8 Sc (2 at 3.29, 4 at 3.48 and 2 at 3.64 Å). Si has 2 Si at 2.43 Å (97° apart) and 7 Sc (5 at 2.76 and 2 at 2.95 Å).", "Formation energy: −0.870 eV per atom, from hcp Sc (space group P6_3/mmc, ferromagnetic in the lowest state that our search found in r²SCAN0, unlike the real metal) and Si (space group Fd-3m).", "Magnetism: no moments. No lower state with moments came from a search in r²SCAN.", "r²SCAN had relaxed the crystal to 18.08 Å³ per atom.", "Band gap (r²SCAN0): none, so it is a metal."]}, "run_times": {"this_calculation": ["r²SCAN single point, 14 runs: from 4 s (4 atoms, 144 k-points, spin-polarised) to 20 s (8 atoms, 270 k-points, spin-polarised, light settings) on 4 vCPUs, summing to 1.9 min.", "r²SCAN relaxation, 2 runs (4 atoms): 7 s (480 k-points, 6 steps) and 33 s (2,880 k-points, 5 steps) on 4 vCPUs (Intel Xeon).", "r²SCAN0 relaxation (4 atoms, 384 k-points, 4 steps): 3.9 min on 16 vCPUs (Intel Xeon).", "Together these used 73 vCPU-minutes."]}}